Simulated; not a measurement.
{"formula": "Ca2Ni3GaGe4", "space_group": "P-4m2", "property": "optical response and colour of a metal", "method": {"name": "r²SCAN", "program": "dft", "known_error": "In our tests on 21 metals, its reflectance near 633 nm missed the measured one by 4 percentage points in the median, but by 19 to 28 in copper, TiN and AuAl₂, and in an earlier test by 38 in VN."}, "notes": ["The spectrum is that of independent particles, without local fields or spin–orbit coupling. The free electrons' damping isn't calculated, but taken as 0.1 eV. The transitions between bands are smeared by 0.1 eV, and their lifetimes, which would smooth peaks and dips, are left out.", "A reflectance is a flat surface's at normal incidence, and the colour is that of its mirror reflection in daylight. They and ε are means over polarisations. The film is free-standing and has that mean ε, and the sunlight is AM1.5G. The sphere is far smaller than the wavelength, and a value for a range is a mean over photon energy. The dip is the lowest clear local minimum from 390 to 750 nm, and its place is only rough.", "The lowest plasmon is taken as the first energy at which ε₁ rises through zero with an ε₂ under 2, or under 5 if that zero is sharp. The strongest peak of energy loss can lie far higher. Over 8 eV ε₁ often grazes zero, so the plasmon can be many eV wide, and another zero could have counted. Its energy hasn't been tested against measurement."], "structure": {"cell": {"a": 4.068, "c": 10.109}, "sites": [["Ca", "2g", 0, 0.5, 0.2574], ["Ni", "1a", 0, 0, 0], ["Ni", "2g", 0, 0.5, 0.6212], ["Ga", "1b", 0.5, 0.5, 0], ["Ge", "1c", 0.5, 0.5, 0.5], ["Ge", "1d", 0, 0, 0.5], ["Ge", "2g", 0, 0.5, 0.8532]], "relaxed_in": "r²SCAN", "starting_structure": "a calculated one from the Alexandria database"}, "values": {"unscreened_plasma_energy_of_free_electrons_eV": 4.89, "least_unscreened_plasma_energy_over_polarisations_eV": 3.91, "polarisation_of_plasmon_and_onset": "across c", "lowest_plasmon_eV": 15.18, "interband_onset_eV": null, "reflectance_percent": {"450 nm": 39, "550 nm": 48, "633 nm": 49, "650 nm": 49}, "permittivity_at_633_nm": {"ε1": -1.2, "ε2": 13}, "dip_in_reflectance": {"wavelength_nm": 420, "reflectance_percent": 38}, "interband_ε2": {"0.5 eV": 71, "0.75 eV": 34, "1 eV": 29, "1.25 eV": 21, "1.5 eV": 13, "2 eV": 13, "3 eV": 10, "5 eV": 8.1}, "plasmonic_quality_−ε1/ε2_at_633_nm": 0.09, "colour_CIELAB": {"L*": 74, "a*": 1, "b*": 9, "C*": 9}, "sunlight_absorbed_by_an_opaque_piece_percent": 41, "daylight_through_a_10_nm_film_percent": 37, "width_of_hyperbolic_range_eV": 0.0, "absorption_of_a_small_sphere_in_water_um2_per_um3": {"400 to 700 nm": 21, "700 to 1350 nm": 7.3}, "mean_interband_ε2_from_800_to_2500_nm": 30}, "ground_state": {"method": "r²SCAN", "program": "dft", "energy_above_hull_meV_per_atom": 36, "magnetic_order": "none"}, "notes_on_the_results": {"notes": ["The free electrons' plasma energy is 4.89 eV (5.3 across c and 3.9 along c). The plasmon is given for light polarised across c, where the crystal conducts best. That polarisation's ε₁ first rises through zero at 2.58 eV, but with an ε₂ of 10 that is too damped to count as a plasmon. The lowest zero that is sharp, or has little loss, is the plasmon at 15.18 eV.", "Up to 8 eV, the mean ε₂ of the transitions between bands has a local peak of 12 at 3.4 eV. For light polarised across c, the ε₂ of the transitions between bands is already over 1 at 0.3 eV, the lowest energy that is looked at, so no onset is given. A clear window, in which it stays under 1 just above the plasmon, is looked for only where the plasmon lies under 5 eV.", "At 633 nm, depending on the polarisation, it reflects 48% across c and 51% along c, a contrast of 3 points.", "The absorption of a small sphere of it in water has no strong, clear peak between 0.5 and 5 eV, but rises to 62 μm² per μm³ by 5 eV. The sphere's plasmon needs ε₁ near −3.5 and a small ε₂.", "From 3.56 eV to 4.44 eV, ε₁ is negative for one polarisation and positive for another, and that is the widest of several such stretches. But to count as hyperbolic it has to be larger in size than ε₂ in both, and no such range is 0.05 eV wide. Within that stretch it comes nearest at 3.91 eV, where ε is 2.2 + 11i across c and −2.2 + 11i along c."]}, "run_times": {"this_property": ["r²SCAN single point with independent-particle optics (10 atoms, 384 k-points, 192-point k-mesh for the optics, 150 bands, k·p interpolation between the k-points): 1.9 min on 4 vCPUs (AMD EPYC)."]}}